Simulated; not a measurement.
{"formula": "C7H4N2F2", "space_group": "P-1", "property": "Bader charges", "method": {"name": "r²SCAN+rVV10, with Bader's analysis of the density", "program": "our DFT code", "known_error": "In our tests on over 100 crystals, our DFT code's and VASP's mean charges of an element differed by 0.01 e in the median, and by about 0.3 e at most, in perchlorates, where our DFT code's match a calculation with all the electrons."}, "notes": ["Sites are numbered by element in the order of the structure's list, and are given only where an element's atoms differ by 0.05 e or more.", "A Bader charge is not an oxidation state: in a salt it's usually smaller, and in an alloy it also counts how the atoms share the space.", "Our own script averages the atoms' charges, and gives any maximum of the density on a bond between two like atoms of a non-metal or metalloid to those atoms.", "The remaining notes are on the crystal's structure and ground state.", "In a crystal of molecules, the gap in r²SCAN+rVV10 was typically 35 to 45% narrower than by G₀W₀ in our tests."], "structure": {"cell": {"a": 3.879, "b": 6.536, "c": 12.813, "alpha": 103.44, "beta": 96.57, "gamma": 92.96}, "sites": [["C", "2i", -0.005, 0.3705, 0.178], ["C", "2i", 0.0673, 0.6384, 0.3423], ["C", "2i", 0.1168, 0.2311, 0.7124], ["C", "2i", 0.1236, 0.4347, 0.2872], ["C", "2i", 0.2038, 0.7143, 0.4536], ["C", "2i", 0.236, 0.3143, 0.8211], ["C", "2i", 0.4362, 0.1889, 0.8887], ["H", "2i", 0.0374, 0.2152, 0.1317], ["H", "2i", 0.1654, 0.0727, 0.6716], ["H", "2i", 0.2666, 0.3312, 0.3279], ["H", "2i", 0.3381, 0.7204, 0.0594], ["N", "2i", 0.1826, 0.508, 0.8755], ["N", "2i", 0.3203, 0.7754, 0.5434], ["F", "2i", 0.2225, 0.1224, 0.9549], ["F", "2i", 0.4639, 0.9892, 0.1762]], "relaxed_in": "r²SCAN+rVV10", "starting_structure": "a measured one from the Crystallography Open Database"}, "values": {"mean_charges_e": {"C": 0.48, "H": 0.14, "N": -1.27, "F": -0.68}, "charges_of_unlike_sites_e": {"C1": 0.59, "C2": 0.07, "C3": 0.0, "C4": -0.01, "C5": 0.95, "C6": 0.59, "C7": 1.14}, "mean_basin_volumes_Å3": {"C": 9.4, "H": 5.5, "N": 20.0, "F": 14.5}}, "ground_state": {"method": "r²SCAN+rVV10", "program": "our DFT code", "energy_above_hull_meV_per_atom": 361, "magnetic_order": "none"}, "notes_on_the_results": {"notes": ["The remaining notes are on the crystal's structure and ground state.", "Its volume ends 8% smaller than in the measured structure from which it began. The calculation leaves out thermal and zero-point expansion."]}, "run_times": {"this_property": ["Our DFT code, r²SCAN+rVV10 single point with Bader charges (30 atoms, 150 k-points): 39 s on 16 vCPUs (Intel Xeon)."]}}